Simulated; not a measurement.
{"subject": "Diffusion of one Al adatom on monolayer 1T-PtSe₂", "series": ["Adatoms on monolayer 1T-PtSe₂, in which the adatom changes", "Al adatoms on free-standing monolayers, in which the monolayer changes"], "substrate": "The cell has Pt₁₆Se₃₂ and one adatom, in 14.74 × 14.74 Å at 60°, and is 18.2 Å high. The sheet is free-standing, with no atom held, and its unstrained r²SCAN+rVV10 lattice constant is 3.684 Å. The clean slab was relaxed in each semilocal method, also from one random shake, which found nothing lower by over 0.02 eV.", "method": {"r²SCAN+rVV10": "Plane-wave PAW in the DFT code, with a cutoff of 570 eV (the middle of a smooth one), 2 × 2 k-points centred on Γ, Gaussian smearing of 0.01 eV extrapolated to zero, and a dipole correction. Spin is collinear, with a free moment. Each site and saddle is converged to 0.03 eV/Å on DFT's own forces, and each saddle's DFT curvature along its path is negative or nearly zero, unless a doubt says otherwise. Forces had an SCF tolerance of 1e-6 eV an atom, which is looser than the default. Each energy had the default, and the program's search for lower electronic states.", "rev-vdW-DF2": "Converged in the same way at its own lattice constant (+0.9%), with a cutoff of 420 eV. Its points began at r²SCAN+rVV10's, and it had no search of its own for other sites or paths.", "PBEsol": "Converged in the same way at its own lattice constant (+0.4%), with a cutoff of 420 eV. Its points began at r²SCAN+rVV10's, and it had no search of its own for other sites or paths.", "HSE06+D3(BJ)": "Single points on r²SCAN+rVV10's structures, at 420 eV, with the search for lower electronic states. D3 has its published weights, under which its coefficients can jump along a path, so the barriers are HSE06's without it. Only each route's highest saddle was repeated.", "search": "The learned potential PET-MAD-S v1.6.0, corrected to this case's 40 r²SCAN+rVV10 points, proposed the structures. From 8 unlike places it found 3 sites and traced 3 paths between sites. Exchange with the surface's atoms isn't covered. Every energy here is DFT's, but which sites a saddle joins, and the stability of each point in other directions, rest on that corrected potential.", "left_out": "The energies have no zero-point or thermal part, and no spin–orbit coupling. The cell is neutral, and the surface has no defects but those named."}, "known_errors": ["Against 87 measured barriers on flat faces, mostly of metals, r²SCAN+rVV10's median error is 26% (0.08 eV), more often too high than too low, which misses our mark of 20%. Between cases that share an adatom or a substrate and differ by over 0.1 eV, it has the right order in 169 of 186 pairs, with a mean error of 47% of the mean difference. The measurements have errors too, and those of different laboratories sometimes differ severalfold. Only 9 of them aren't on metals (Ge(001), Si(001), TiO2(110), graphene), and there the median error is 31% (0.09 eV), or 26% in PBEsol.", "Against 26 measured adsorption energies of metal atoms, nearly all on metals, r²SCAN+rVV10's median error is 26% (0.53 eV; always guessing the measured median gives 15%), and it binds too strongly in 21. That misses our mark of 10%.", "A harder search from other starts, begun on another potential, was made for 10 random cases of this sort. It changed 1 of 8 barriers by over 0.03 eV (+0.03 eV), and 1 more had a value in only one of the searches. Rearranged structures are only met by chance, and it met one over 0.1 eV below the usual search's lowest in none of those cases. In one its lowest site was 0.4 eV (15%) higher.", "In 5 random cases on sheets, a wider cell changed barriers by a mean of 0.01 eV (2% of their mean size) and at most 0.02 eV, and adsorption energies by a mean of 0.03 eV (1% of their mean size) and at most 0.08 eV. In 1 case the larger cell gave no barrier."], "meanings": "An adsorption energy is from the clean slab and the free atom, and is negative where the atom binds. A barrier for hopping is the highest saddle on the lowest route that was found from the adatom's lowest site to a copy of it, less that site's energy. A structure counts as rearranged, and not as a site, if an atom of the slab has left its place, or if the adatom lies over 2 Å below where it would touch the slab from above (by covalent radii).", "doubts": ["Some of these results are doubtful; see the notes after them."], "energies_eV": {"barrier for hopping, in the easiest direction": {"r²SCAN+rVV10": 0.325, "rev-vdW-DF2": 0.297, "PBEsol": 0.363, "HSE06": 0.226}, "adsorption energy": {"r²SCAN+rVV10": -2.016, "rev-vdW-DF2": -2.038, "PBEsol": -2.25, "HSE06+D3(BJ)": -1.943}}, "agreement_between_methods": ["The barrier for hopping spans 0.137 eV among these 4 methods, or 45% of their mean size.", "The adsorption energy spans 0.307 eV among these 4 methods, or 15% of their mean size.", "They agree on the sign of each energy that more than one of them gives."], "rates_per_second": {"about": "At 25, 100, 250 and 400 °C, for crossing one copy of that saddle from the site that its barrier counts from, by transition-state theory with no tunnelling or recrossing. Every method takes r²SCAN+rVV10's prefactors, which treat the adatom alone, on a held slab, as a quantum harmonic oscillator. The prefactors haven't been checked against measurements, and an error of 0.1 eV in a barrier changes a rate 49-fold at 25 °C and 5.6-fold at 400 °C.", "hopping, in the easiest direction": {"prefactor": "6.0e12, 5.9e12, 5.8e12, 5.8e12 (from vibrations of 4.5, 4.6 and 4.9 THz at the site, and 4.1 and 4.3 THz across the saddle)", "r²SCAN+rVV10": "1.9e7, 2.4e8, 4.3e9, 2.1e10", "rev-vdW-DF2": "5.7e7, 5.7e8, 8.0e9, 3.5e10", "PBEsol": "4.4e6, 7.4e7, 1.9e9, 1.1e10", "HSE06": "9.0e8, 5.2e9, 3.9e10, 1.2e11", "fastest_over_slowest": "2.1e2, 71, 21, 11"}}, "routes_in_r²SCAN+rVV10": {"barrier for hopping, in the easiest direction": "Routes of this height span the whole plane. On the corrected potential one of them has 2 moves, of 2.1 and 2.1 Å, and advances by (1.8, -3.2) Å."}, "sites_and_saddles_in_r²SCAN+rVV10": {"lowest site": {"place": "the site above Pt", "nearest_neighbours_A": "3 Se at 2.66, 1 Pt at 2.91", "height_over_the_clean_slab's_outermost_atom_A": 1.64, "most_displaced_atom_of_the_slab": "Se, by 0.10 Å", "adatom's_Bader_charge_e": 0.99, "adatom's_Hirshfeld_moment_muB": 0.0, "atoms_around_the_adatom_A": "Al 0.00 0.00 0.00; Se -1.87 1.08 -1.55; Se 0.00 -2.16 -1.55; Se 1.87 1.08 -1.55; Pt 0.00 0.00 -2.91; Se -3.71 -2.14 -1.64; Se 0.00 4.28 -1.64; Se 3.71 -2.14 -1.64"}, "saddle of the hop": {"energy_over_the_lowest_site_eV": 0.325, "place": "0.6 Å from the site above a chalcogen of the lower plane", "nearest_neighbours_A": "2 Se at 2.66", "height_over_the_clean_slab's_outermost_atom_A": 1.9, "most_displaced_atom_of_the_slab": "Se, by 0.07 Å", "adatom's_Bader_charge_e": 0.82, "adatom's_Hirshfeld_moment_muB": 0.11, "cell's_moment_muB": 0.5, "highest_filled_and_lowest_empty_level_at_the_sampled_k_points_from_the_vacuum_eV": {"HSE06+D3(BJ)": [-4.3, -4.15]}, "adatom's_rough_share_of_the_motion_along_the_path": 0.96, "atoms_around_the_adatom_A": "Al 0.00 0.00 0.00; Se -1.86 -0.47 -1.85; Se 1.86 -0.47 -1.85; Se 0.00 2.65 -1.85; Pt 0.00 -1.56 -3.17; Pt -1.85 1.64 -3.21; Pt 1.85 1.64 -3.21; Se 0.00 -3.70 -1.86"}, "other site 1": {"energy_over_the_lowest_site_eV": 0.211, "place": "the site above a chalcogen of the lower plane", "nearest_neighbours_A": "1 Se at 2.44, 2 Se at 2.45", "height_over_the_clean_slab's_outermost_atom_A": 1.25, "most_displaced_atom_of_the_slab": "Se, by 0.28 Å", "adatom's_Bader_charge_e": 1.51, "adatom's_Hirshfeld_moment_muB": 0.01, "cell's_moment_muB": 0.5, "atoms_around_the_adatom_A": "Al 0.00 0.00 0.00; Se 1.93 -1.12 -0.99; Se -0.02 2.24 -1.00; Se -1.95 -1.10 -1.00; Pt -0.01 -2.13 -2.38; Pt 1.84 1.07 -2.38; Pt -1.86 1.08 -2.40; Se -0.01 0.00 -3.69"}}, "clean_surface": {"band_edges_on_a_Γ_centred_3x3_mesh_from_the_vacuum_eV": {"r²SCAN+rVV10": [-5.95, -4.36], "HSE06+D3(BJ)": [-6.08, -4.12]}, "the_same_at_the_k_points_of_the_adatom's_runs,_which_can_miss_the_edges": {"r²SCAN+rVV10": [-5.95, -4.35], "HSE06+D3(BJ)": [-6.08, -4.12]}}, "free_atom": {"moment_muB": {"r²SCAN+rVV10": 1.0, "rev-vdW-DF2": 1.0, "PBEsol": 1.0, "HSE06+D3(BJ)": 1.0}}, "notes_on_the_results": {"doubts": ["In r²SCAN+rVV10 the lowest site, saddle of the hop and other site 1 have partly filled or nearly touching levels, so the energy and moment there may depend on the cell and the k-mesh, and no polaron was sought.", "For the saddle of the hop, the program warned in HSE06+D3(BJ) that the gap may close between the k-points.", "In HSE06+D3(BJ) the lowest site has partly filled or nearly touching levels, so the energy and moment there may depend on the cell and the k-mesh, and no polaron was sought."]}, "run_times": ["r²SCAN+rVV10 scan of a sheet's lattice constant in the DFT code (3 atoms): 21 s on 8 vCPUs (AMD EPYC).", "r²SCAN+rVV10 relaxation of a clean slab (48 atoms): 189 s on 16 vCPUs (AMD EPYC).", "search for sites and paths on the learned potential PET-MAD-S v1.6.0 (49 atoms): 55 s on 8 vCPUs (AMD EPYC).", "r²SCAN+rVV10 single points that steer the search in the DFT code, 5 runs (49 atoms): 70 to 296 s each on 16 vCPUs (AMD EPYC, AMD EPYC 9755, Intel Xeon).", "search for sites and paths on the learned potential PET-MAD-S v1.6.0, corrected to the DFT points so far, 3 runs (49 atoms): 120 to 174 s each on 8 vCPUs (AMD EPYC, Intel Xeon).", "r²SCAN+rVV10 points that settle a minimum, and its search for lower states, in the DFT code, 3 runs (49 atoms): 852 to 2,226 s each on 16 vCPUs (Intel Xeon).", "r²SCAN+rVV10 points that settle a saddle, and its search for lower states, in the DFT code (49 atoms): 2,208 s on 16 vCPUs (Intel Xeon).", "r²SCAN+rVV10 single point of a clean slab, with the search for lower states, in the DFT code (48 atoms): 529 s on 16 vCPUs (Intel Xeon).", "r²SCAN+rVV10 states of a free atom in the DFT code (1 atoms): 332 s on 8 vCPUs (AMD EPYC).", "r²SCAN+rVV10 single point of a clean slab, for its band edges, in the DFT code (48 atoms): 19 s on 32 vCPUs (Intel Xeon).", "r²SCAN+rVV10 single points for the adatom's vibrations in the DFT code, 2 runs (49 atoms): 288 to 629 s each on 16 vCPUs (AMD EPYC 9755).", "rev-vdW-DF2 scan of a sheet's lattice constant in the DFT code (3 atoms): 20 s on 8 vCPUs (AMD EPYC).", "rev-vdW-DF2 relaxation of a clean slab, 2 runs (48 atoms): 35 to 145 s each on 16 vCPUs (Intel Xeon, Intel Xeon Platinum 8488C).", "rev-vdW-DF2 single point of a clean slab, with the search for lower states, in the DFT code (48 atoms): 95 s on 16 vCPUs (Intel Xeon).", "rev-vdW-DF2 states of a free atom in the DFT code (1 atoms): 147 s on 8 vCPUs (AMD EPYC).", "rev-vdW-DF2 points that settle a minimum, and its search for lower states, in the DFT code, 2 runs (49 atoms): 141 to 452 s each on 16 vCPUs (AMD EPYC, Intel Xeon).", "rev-vdW-DF2 points that settle a saddle, and its search for lower states, in the DFT code (49 atoms): 980 s on 16 vCPUs (Intel Xeon).", "PBEsol scan of a sheet's lattice constant in the DFT code (3 atoms): 13 s on 8 vCPUs (AMD EPYC).", "PBEsol relaxation of a clean slab, 2 runs (48 atoms): 21 to 378 s each on 16 vCPUs (AMD EPYC, Intel Xeon).", "PBEsol single point of a clean slab, with the search for lower states, in the DFT code (48 atoms): 104 s on 16 vCPUs (Intel Xeon).", "PBEsol states of a free atom in the DFT code (1 atoms): 65 s on 8 vCPUs (AMD EPYC).", "PBEsol points that settle a minimum, and its search for lower states, in the DFT code, 2 runs (49 atoms): 158 to 452 s each on 16 vCPUs (AMD EPYC).", "PBEsol points that settle a saddle, and its search for lower states, in the DFT code (49 atoms): 229 s on 16 vCPUs (AMD EPYC).", "HSE06+D3(BJ) single point of a clean slab, with the search for lower states, in the DFT code (48 atoms): 36 s on one H100.", "HSE06+D3(BJ) states of a free atom in the DFT code (1 atoms): 56 s on 8 vCPUs (AMD EPYC).", "HSE06+D3(BJ) single point of a clean slab, for its band edges, in the DFT code (48 atoms): 9 s on one H100.", "HSE06+D3(BJ) single points, with the search for lower states, in the DFT code (49 atoms): 2,058 s on 32 vCPUs (Intel Xeon)."]}